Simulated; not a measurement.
{"formula": "KAsO2", "space_group": "Pbcm", "property": "large polarons", "method": {"name": "r²SCAN, by Fröhlich's model and Feynman's solution of it, from the band masses, the Born charges and the vibrations at Γ", "program": "dft", "known_error": "In our tests on six simple semiconductors and halides, the electrons' coupling lay within 20% of the value that follows from measurements in five (listed by Devreese, arXiv:cond-mat/0004497) and was half of it in CuCl (whose measured phonon we took from memory), and holes, edges of d or f bands and compounds of Pb, Bi or Po weren't tested."}, "notes": ["Spin–orbit coupling is left out. Where an edge is made of the levels of As, other than s levels, it can change that carrier's mass severalfold, and the other values change with the mass.", "Masses are in electron masses, at the polar phonons' energy from each band edge, and α is the Fröhlich coupling. The model leaves out short-range forces, which can trap a carrier whatever its α.", "Here k is in the reciprocal vectors of the cell that is given.", "The remaining notes are on the crystal's structure and ground state.", "The gap in r²SCAN is typically 20 to 30% too narrow, by our tests."], "caution": "Some of these results are doubtful; see the notes after them.", "structure": {"cell": {"a": 7.189, "b": 7.434, "c": 5.393}, "sites": [["K", "4d", 0.1351, 0.0947, 0.25], ["As", "4d", 0.3535, 0.6245, 0.25], ["O", "4c", 0.765, 0.25, 0], ["O", "4d", 0.2133, 0.4423, 0.25]], "relaxed_in": "r²SCAN", "starting_structure": "a measured one from the Crystallography Open Database"}, "values": {"electron_frohlich_coupling": null, "electron_polaron_binding_meV": null, "electron_polaron_mass_m_e": null, "hole_frohlich_coupling": 7.88, "hole_polaron_binding_meV": null, "hole_polaron_mass_m_e": null, "mean_longitudinal_polar_phonon_meV": 48}, "ground_state": {"method": "r²SCAN", "program": "dft", "energy_above_hull_meV_per_atom": 0, "magnetic_order": "none"}, "notes_on_the_results": {"notes": ["ε∞ is 3.00 and ε₀ is 6.63, and 1/ε∞ − 1/ε₀, as a mean over directions, is 0.180. The longitudinal polar modes that screen most lie between 19 and 90 meV. One mean stands for them only roughly.", "Electrons, at the zone-boundary point k = (0.5, 0, 0): the conductivity mass is 2.1, and α uses ⟨√m⟩² = 2.1. Summed over the polar modes, α is 4.60, and with a mean phonon of 48 meV the length √(ħ/2mω) is 6.1 Å. The polaron is bound by 238 meV, and its mass is 6.9. None of these numbers for the electrons counts as a value, since in r²SCAN another valley at a point near k = (0, 0, 0.41), or a flat stretch of the band, lies within 0.05 eV of their edge, and the model leaves that out.", "Holes, at a point near k = (0.5, 0.01, 0.43): the conductivity mass is 6.0, and α uses ⟨√m⟩² = 6.2, over 2 bands. Summed over the polar modes, α is 7.88, and with a mean phonon of 49 meV the length √(ħ/2mω) is 3.5 Å. The polaron is bound by 464 meV, and its mass is 260. The bands' mixing, which is left out, would make the polaron heavier. By direction and band, the masses run from about 2.7 to 13 or more, so one mass stands for them only roughly. The polaron's binding and mass count as no value, since so strongly coupled a carrier may well trap itself and hop, which a large polaron's model doesn't describe."]}, "run_times": {"this_property": ["r²SCAN DFPT Γ-point phonons, permittivity and Born charges with their ground state (16 atoms, 54 k-points, further k-points of its own for the field's response): 38 s on 16 vCPUs (AMD EPYC).", "r²SCAN single point with band energies, 2 runs (16 atoms, 54 k-points): 8 s (bands at 56 k-points) and 13 s (bands at 204 k-points) on 16 vCPUs (AMD EPYC).", "r²SCAN single point with band energies, 3 runs (16 atoms, 54 k-points): from 7 s (bands at 7 k-points) to 10 s (bands at 1 k-point) on 4 vCPUs (AMD EPYC), summing to 26 s.", "Together these used 17 vCPU-minutes."]}}